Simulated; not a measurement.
{"formula": "Na3LiSn2O6", "space_group": "C2/m", "property": "spin–orbit splittings at the band edges", "method": {"name": "r²SCAN with spin–orbit coupling", "program": "dft", "known_error": "In our tests on 11 semiconductors with no atom heavier than tellurium, r²SCAN's split-off energies were typically 5% under the measured ones (in Carrier and Wei, arXiv:cond-mat/0403409), while its gaps are usually too narrow, and its spin splittings have had only one test against measurement (Sakano et al., arXiv:1205.3005)."}, "notes": ["The bands, and so the gap, were made self-consistent with spin–orbit coupling, with no atom moved.", "The crystal has an inversion, which with time reversal keeps every level twofold, so no band's spins are split.", "Coordinates of k are in the reciprocal axes of the conventional cell.", "The remaining notes are on the crystal's structure and ground state.", "The gap in r²SCAN is typically 20 to 30% too narrow, by our tests."], "values": {"r²SCAN_gap_without_the_coupling_eV": 3.63, "r²SCAN_gap_with_the_coupling_eV": 3.64, "valence_top_at": "near k = (0.22, 1, −0.17)", "conduction_bottom_at": "Γ", "valence_spin_splitting_meV": 0, "valence_spin_splitting_coefficient_α_eV_Å": 0, "conduction_spin_splitting_meV": 0, "conduction_spin_splitting_coefficient_α_eV_Å": 0}, "structure": {"cell": {"a": 5.428, "b": 9.397, "c": 5.691, "beta": 108.52}, "sites": [["Na", "2a", 0, 0, 0], ["Na", "4g", 0, 0.3427, 0], ["Li", "2d", 0, 0.5, 0.5], ["Sn", "4h", 0, 0.1673, 0.5], ["O", "4i", 0.2165, 0, 0.7092], ["O", "8j", 0.2477, 0.323, 0.7105]], "relaxed_in": "r²SCAN", "starting_structure": "a calculated one, made by putting other elements into a structure from the Materials Project or the Crystallography Open Database and relaxing it with the learned potential PET-OMat"}, "ground_state": {"method": "r²SCAN", "program": "dft", "energy_above_hull_meV_per_atom": 0, "magnetic_order": "none"}, "notes_on_the_results": {"notes": ["Without the coupling, neither edge is a threefold level that lies clear of the other bands, so no split-off energy is given."]}, "run_times": {"this_property": ["r²SCAN+SOC single point with band energies (12 atoms, 84 k-points, with a search for the band edges over many further k-points): 29 s on 16 vCPUs (Intel Xeon)."]}}